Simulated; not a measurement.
{"formula": "MgSb", "space_group": "Pbca", "property": "Mössbauer parameters", "of": {"nucleus": "121Sb"}, "method": {"name": "r²SCAN+rVV10", "program": "dft", "known_error": "In our tests its isomer shifts missed 16 measured ones by 0.5 mm/s on average, and its quadrupole couplings missed 83 measured ones of various elements, three of them Sb's, by 10% in the median."}, "notes": ["The parameters are for atoms at rest. Velocities are for the γ ray of 37.13 keV. The coupling is eQVzz, for the ground level's tabulated quadrupole moment Q of −543 mb (Stone, IAEA, INDC(NDS)-0833, 2021).", "The isomer shift is against InSb, from the density at the nucleus by a straight line that is fitted to the measured shifts of 16 sites. In our tests that line put InSb itself at +0.47 mm/s, and not at zero. How well it ranks similar crystals hasn't been tested.", "Spin–orbit coupling is left out, which can move the gradients at and beside Sb. In our tests it moved some heavy elements' by next to nothing, and Bi's in Bi₂Se₃ by over half.", "The remaining notes are on the crystal's structure and ground state.", "Without spin–orbit coupling, a narrow gap in r²SCAN+rVV10 of a compound of Sb, Te, Hg or Tl can be too wide as well as too narrow."], "values": {"sites": {"Sb": {"isomer_shift_mm_per_s": 0.22, "quadrupole_coupling_mm_per_s": -18.14, "Vzz_1e21_V_per_m2": 41.4, "asymmetry": 0.07, "Vzz_axis": "towards a neighbouring Sb"}}}, "structure": {"cell": {"a": 6.42, "b": 8.471, "c": 7.898}, "sites": [["Mg", "8c", 0.0144, 0.1001, 0.1872], ["Sb", "8c", 0.167, 0.1069, 0.5499]], "relaxed_in": "r²SCAN+rVV10", "starting_structure": "a calculated one from the Alexandria database"}, "ground_state": {"method": "r²SCAN+rVV10", "program": "dft", "energy_above_hull_meV_per_atom": 48, "magnetic_order": "none"}, "notes_on_the_results": {"notes": ["By Löwdin's projections, Sb's valence shell holds 1.80 s and 4.35 p electrons, of which the p orbital along the axis of Vzz holds 1.05 electrons, and the two across it 1.65 each on average. These counts move charge from anions to cations, so they compare only between sites with like neighbours, and to about 0.03 electron. In our tests such counts followed large changes of a gradient, but not always those of about 10%. In a few test crystals an s electron was worth about −19 mm/s of shift, and a p electron +1."]}, "run_times": {"this_property": ["r²SCAN+rVV10 single point with electric field gradients (16 atoms, 96 k-points): 11 s on 16 vCPUs (AMD EPYC).", "r²SCAN+rVV10 single point (16 atoms, 96 k-points): 12 s on 16 vCPUs (AMD EPYC).", "Together these used 6.1 vCPU-minutes."]}}